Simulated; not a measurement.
{"formula": "Rh6ZnAs4", "space_group": "P-6m2", "property": "Bader charges", "method": {"name": "r²SCAN, with Bader's analysis of the density", "program": "our DFT code", "known_error": "In our tests on over 100 crystals, our DFT code's and VASP's mean charges of an element differed by 0.01 e in the median, and by about 0.3 e at most, in perchlorates, where our DFT code's match a calculation with all the electrons."}, "notes": ["Sites are numbered by element in the order of the structure's list, and are given only where an element's atoms differ by 0.05 e or more.", "A Bader charge is not an oxidation state: in a salt it's usually smaller, and in an alloy it also counts how the atoms share the space.", "Our own script averages the atoms' charges, and gives any maximum of the density on a bond between two like atoms of a non-metal or metalloid to those atoms.", "Electrons between the atoms, as in an electride, count as an atom's unless the density has a maximum there."], "structure": {"cell": {"a": 7.394, "c": 3.484}, "sites": [["Rh", "3j", 0.5327, 0.4673, 0], ["Rh", "3k", 0.1817, 0.8183, 0.5], ["Zn", "1a", 0, 0, 0], ["As", "1c", "1/3", "2/3", 0], ["As", "3k", 0.8112, 0.1888, 0.5]], "relaxed_in": "r²SCAN", "starting_structure": "a calculated one from the Alexandria database"}, "values": {"mean_charges_e": {"Rh": -0.15, "Zn": 0.58, "As": 0.08}, "charges_of_unlike_sites_e": {"Rh1": -0.09, "Rh2": -0.22}, "mean_basin_volumes_Å3": {"Rh": 15.6, "Zn": 13.5, "As": 14.4}}, "ground_state": {"method": "r²SCAN", "program": "our DFT code", "energy_above_hull_meV_per_atom": 76, "magnetic_order": "none"}, "run_times": {"this_property": ["Our DFT code, r²SCAN single point with Bader charges (11 atoms, 686 k-points): 45 s on 4 vCPUs (AMD EPYC)."]}}